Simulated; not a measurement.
{"property": "hyperfine couplings of a paramagnetic defect, as ESR and ENDOR would see them", "host": "bulk hexagonal BN", "formula": "BN", "defect": "Be on a site of B next to Be on a site of B", "symbol": "Be_B–Be_B", "charge": 1, "spin_S": "3/2", "method": "Every coupling is calculated by DFT, and not measured, in the plane-wave PAW program VASP 6.6.1 (a patched build), with the tensors as in Szász, Hornos, Marsman and Gali (Phys. Rev. B 88, 075202). Each is under its method's name: the screened hybrid HSE06; DD-PBE0, an unscreened hybrid with a share of 1/ε∞ = 0.262 of exact exchange (with ε∞ from r²SCAN in our DFT code); the meta-GGA r²SCAN; or the GGA PBEsol. With less exact exchange a trapped carrier tends to spread further. The cell has 168 sites, on the measured lattice (Wyckoff, Crystal Structures, volume 1, 1963), with the Γ point alone, a cutoff of 400 eV and the PAW files B, Be_sv and N. The starting structure and the spin came from an earlier search over sites, shapes and spins, in r²SCAN and HSE06 in our DFT code. HSE06 relaxed it at that spin, aiming at forces under 0.05 eV/Å. Each method was then made self-consistent at that one structure and spin, from HSE06's orbitals. The contact term includes VASP's perturbative term for the core's polarisation at B and N, which VASP finds with a GGA's potential in every method. No zero-field splitting is given, since this method can't give one for spins on heavier atoms or on separate anions. The calculation is scalar-relativistic, with no spin–orbit coupling, and so has no g shift and no orbital term. It has no vibrations either. Nuclear spins, moments and abundances are from EasySpin's table, after Stone (IAEA INDC(NDS)-0658 and 0650).", "lab_check": "For nuclei other than transition-metal guests' own, the method passed its check against 73 measured couplings of 45 centres: HSE06's median error in a coupling's size was 7%, with 65 within 30%. DD-PBE0's was 7%, r²SCAN's 10% and PBEsol's 19%. HSE06's median error in 16 measured quadrupole couplings' sizes was 8%, and 58 of 71 centres had the point group of their source's model. Signs weren't checked, and many of the measured values were read from abstracts or from others' tables. Another 8 measured centres have no finished calculation.", "known_error": "In tests in HSE06 on a few centres, the largest coupling of the atom with the most spin changed by up to 7% in a cell twice as large (5 centres, in SiC, AlN, Si₃N₄ and HfO₂), by up to 3% with a higher cutoff and finer grids (9 centres), and by under 1% when relaxed further (10). In the first two of those tests, weaker couplings changed by up to 11% and 6%. All of those were at the Γ point. For five more centres in smaller cells of InGaZnO₄, In₂O₃ and ZnO, three of them at a mean-value point, the higher cutoff and finer grids changed none by over 4%. In narrower gaps the spin reaches further, and the errors are larger: for Se⁺ in Si, in PBEsol, 512 sites on a mesh changed the nearest Si's coupling by about 20%, and a weaker one by over a factor of two. Each PAW file was tested on a few small radicals or free ions, against all-electron X2C in PySCF in the same functional, with the coupling's operator by our own code. Each isotope below has VASP's error in a for the worst test with s-like spin, and for the worst with pure p or d spin, whose a comes from polarisation alone, where there was such a test. Those errors are percentages of the all-electron HSE06 value, and a positive one lies on the side away from zero. With p or d spin, much of r²SCAN's and PBEsol's difference from HSE06 in a is this error in the core's treatment, so b and the atoms' spins compare the functionals more fairly. The field gradients weren't tested in that way. Quadrupole couplings of B, Zn, Ga, Ge and In may be somewhat off. Searching 61 defects again, with three times the random moves, found a lower state at 7 of their 183 stable charges (4%).", "definitions": "Couplings are for H = S·A·I, with the state's whole spin S, and include the sign of the isotope's magnetic moment. The isotropic part a is the contact term. The axial part b is half of the dipolar principal value of largest size, so an axial tensor has a + 2b along its axis and a − b across it. At g = 2, 28.0 MHz splits a line by 1 mT. Vzz is the electric field gradient's principal value of largest size, and η is |Vxx − Vyy|/|Vzz|. In the methods other than HSE06, b and Vzz are from the principal values whose axes lie nearest to HSE06's. An atom's spin is the net spin, in electrons, of all the space that is nearer to it than to any other atom, so a vacancy's is shared among its neighbours. The parts by angular momentum are those within its PAW sphere, which misses much of a diffuse orbital and can take in some of a neighbour's. Places are in Å from the defect's middle. They and the axes are in the Cartesian frame of the primitive cell below. A small v is a vacancy.", "notes": ["The quadrupole coupling of Be may be somewhat too large, through its PAW file.", "In r²SCAN the a of Be is a little rough. "], "structure_in_HSE06": {"in_words": "One Be lies on a 3-fold site of B, with 3 N at 1.54 to 1.58 Å. One Be lies between the sites, with 4 N at 1.62 to 1.95 Å. A 3-fold site of B is empty, 2.52 Å from the Be and 1.02 Å from the Be. Those two atoms are 2.71 Å apart.", "atoms_as_element_x_y_z_spin": ["Be 0.83 1.46 -0.33 0.01", "Be -0.41 -0.73 0.68 0.00", "N 0.82 3.00 -0.39 0.04", "N -0.54 0.77 0.07 0.76", "N 2.18 0.66 -0.30 0.34", "N 0.92 -1.47 0.02 0.49", "N -1.76 -1.47 0.03 0.63", "N -0.41 -0.73 2.63 0.03"]}, "spin_on_all_atoms_by_element": {"HSE06": {"B": -0.11, "Be": 0.01, "N": 3.1}, "DD-PBE0": {"B": -0.11, "Be": 0.01, "N": 3.1}, "r²SCAN": {"B": -0.13, "Be": 0.01, "N": 3.12}, "PBEsol": {"B": 0.01, "Be": 0.04, "N": 2.95}}, "isotopes": {"⁹Be": {"I": "3/2", "γ/2π_MHz/T": -5.983, "Q_barn": 0.0529, "natural_abundance_percent": 100.0, "tests_on_radicals": {"with s-like spin": {"all_electron_a_in_HSE06_MHz": -180, "VASP's_error_percent": {"HSE06": 0, "r²SCAN": -8, "PBEsol": 1}}, "VASP's_error_in_b_in_HSE06_percent": -4}}, "¹⁴N": {"I": "1", "γ/2π_MHz/T": 3.078, "Q_barn": 0.02044, "natural_abundance_percent": 99.632, "tests_on_radicals": {"with s-like spin": {"all_electron_a_in_HSE06_MHz": 127, "VASP's_error_percent": {"HSE06": 2, "r²SCAN": 13, "PBEsol": 5}}, "with pure p spin": {"all_electron_a_in_HSE06_MHz": 26.2, "VASP's_error_percent": {"HSE06": 6, "r²SCAN": 67, "PBEsol": 22}}, "VASP's_error_in_b_in_HSE06_percent": 3}}, "¹¹B": {"I": "3/2", "γ/2π_MHz/T": 13.663, "Q_barn": 0.04059, "natural_abundance_percent": 80.1, "tests_on_radicals": {"with s-like spin": {"all_electron_a_in_HSE06_MHz": 375, "VASP's_error_percent": {"HSE06": 1, "r²SCAN": 2, "PBEsol": 4}}, "with pure p spin": {"all_electron_a_in_HSE06_MHz": -22.0, "VASP's_error_percent": {"HSE06": 99, "r²SCAN": -81, "PBEsol": 5}}, "VASP's_error_in_b_in_HSE06_percent": 2}}}, "about_the_shells": "No symmetry was imposed on the runs. The approximate point group has those of the crystal's operations that keep the nearby atoms within 0.07 Å (0.2 Å in a flexible network, if its bonds match), and the main spins and their couplings within 15%, in HSE06 or on a mesh if one was run. Spins and tensors are averaged over it, since the supercell and its k-point often have less symmetry than the defect. Where they split like nuclei by more than that, the group found is too low. A shell is the nuclei of one element that lie about as far from the defect's middle and whose principal values match within about 5% of the largest, by symmetry or by chance. Its values are their mean, and its place, neighbours and axis are those of one of them. Only the defect's own atoms, those with the most spin and the most strongly coupled are given, and none that lies nearly as close to the defect's image in the next cell. The values are for one frozen structure, whose spin can be gathered on fewer atoms than ESR finds. A real centre that hops or tunnels between like distortions shows their average, and one on another of the host's sites may differ.", "approximate_point_group": "C1", "shells": [{"nucleus": "⁹Be", "count": 1, "role": "the defect's own", "place_Å": "-0.41 -0.73 0.68", "from_the_nearest_atom_with_the_most_spin_Å": 1.62, "neighbours": "4 N at 1.62 to 1.95 Å", "spin_on_each_atom": {"HSE06": 0.0, "DD-PBE0": 0.0, "r²SCAN": -0.001, "PBEsol": 0.013}, "spin_in_its_sphere_in_HSE06": {"s": -0.009, "p": -0.01}, "isotropic_a_MHz": {"HSE06": 4.08, "DD-PBE0": 4.15, "r²SCAN": 4.15, "PBEsol": 2.45}, "axial_b_MHz": {"HSE06": 0.26, "DD-PBE0": 0.26, "r²SCAN": 0.26, "PBEsol": 0.25}, "principal_values_in_HSE06_MHz": [4.61, 4.03, 3.61], "axis_of_b_in_HSE06": "-0.46 0.30 0.84", "quadrupole_coupling_eQVzz/h_MHz": {"HSE06": 0.84, "DD-PBE0": 0.84, "r²SCAN": 0.83, "PBEsol": 0.86}, "η_in_HSE06": 0.66}, {"nucleus": "⁹Be", "count": 1, "role": "the defect's own", "place_Å": "0.83 1.46 -0.33", "from_the_nearest_atom_with_the_most_spin_Å": 1.58, "neighbours": "3 N at 1.54 to 1.58 Å", "spin_on_each_atom": {"HSE06": 0.011, "DD-PBE0": 0.011, "r²SCAN": 0.009, "PBEsol": 0.021}, "spin_in_its_sphere_in_HSE06": {"s": -0.005, "p": -0.002}, "isotropic_a_MHz": {"HSE06": 2.24, "DD-PBE0": 2.26, "r²SCAN": 2.32, "PBEsol": 1.32}, "axial_b_MHz": {"HSE06": -0.57, "DD-PBE0": -0.57, "r²SCAN": -0.57, "PBEsol": -0.57}, "principal_values_in_HSE06_MHz": [3.02, 2.6, 1.1], "axis_of_b_in_HSE06": "0.90 0.28 -0.33", "quadrupole_coupling_eQVzz/h_MHz": {"HSE06": 2.41, "DD-PBE0": 2.41, "r²SCAN": 2.29, "PBEsol": 2.3}, "η_in_HSE06": 0.26}, {"nucleus": "¹⁴N", "count": 1, "role": "the one with the most spin in HSE06", "place_Å": "-0.54 0.77 0.07", "neighbours": "1 B at 1.43 Å and 2 Be at 1.58 to 1.62 Å", "spin_on_each_atom": {"HSE06": 0.76, "DD-PBE0": 0.766, "r²SCAN": 0.728, "PBEsol": 0.634}, "spin_in_its_sphere_in_HSE06": {"s": 0.018, "p": 0.509}, "isotropic_a_MHz": {"HSE06": 7.98, "DD-PBE0": 8.05, "r²SCAN": 14.6, "PBEsol": 4.96}, "core's_part_of_a_in_HSE06_MHz": -12.3, "axial_b_MHz": {"HSE06": 11.6, "DD-PBE0": 11.7, "r²SCAN": 11.1, "PBEsol": 8.97}, "principal_values_in_HSE06_MHz": [31.1, -4.35, -2.85], "axis_of_b_in_HSE06": "0.16 0.64 0.75", "quadrupole_coupling_eQVzz/h_MHz": {"HSE06": 5.78, "DD-PBE0": 5.85, "r²SCAN": 5.38, "PBEsol": 4.44}, "η_in_HSE06": 0.3}, {"nucleus": "¹⁴N", "count": 1, "place_Å": "-1.76 -1.47 0.03", "from_the_nearest_atom_with_the_most_spin_Å": 2.55, "neighbours": "2 B at 1.46 Å and 1 Be at 1.67 Å", "spin_on_each_atom": {"HSE06": 0.634, "DD-PBE0": 0.65, "r²SCAN": 0.529, "PBEsol": 0.41}, "spin_in_its_sphere_in_HSE06": {"s": 0.018, "p": 0.432}, "isotropic_a_MHz": {"HSE06": 9.71, "DD-PBE0": 9.77, "r²SCAN": 13.9, "PBEsol": 6.27}, "core's_part_of_a_in_HSE06_MHz": -10.5, "axial_b_MHz": {"HSE06": 10.2, "DD-PBE0": 10.5, "r²SCAN": 8.67, "PBEsol": 6.51}, "principal_values_in_HSE06_MHz": [30.2, -1.01, -0.05], "axis_of_b_in_HSE06": "-0.54 -0.33 0.77", "quadrupole_coupling_eQVzz/h_MHz": {"HSE06": 4.41, "DD-PBE0": 4.55, "r²SCAN": 3.49, "PBEsol": 2.57}, "η_in_HSE06": 0.46}, {"nucleus": "¹⁴N", "count": 1, "place_Å": "0.92 -1.47 0.02", "from_the_nearest_atom_with_the_most_spin_Å": 2.68, "neighbours": "2 B at 1.45 Å and 1 Be at 1.66 Å", "spin_on_each_atom": {"HSE06": 0.485, "DD-PBE0": 0.494, "r²SCAN": 0.441, "PBEsol": 0.377}, "spin_in_its_sphere_in_HSE06": {"s": 0.014, "p": 0.334}, "isotropic_a_MHz": {"HSE06": 7.61, "DD-PBE0": 7.67, "r²SCAN": 10.7, "PBEsol": 4.36}, "core's_part_of_a_in_HSE06_MHz": -8.17, "axial_b_MHz": {"HSE06": 7.65, "DD-PBE0": 7.8, "r²SCAN": 7.0, "PBEsol": 5.78}, "principal_values_in_HSE06_MHz": [22.9, -0.6, 0.51], "axis_of_b_in_HSE06": "0.46 -0.27 0.85", "quadrupole_coupling_eQVzz/h_MHz": {"HSE06": 3.49, "DD-PBE0": 3.56, "r²SCAN": 3.11, "PBEsol": 2.76}, "η_in_HSE06": 0.45}, {"nucleus": "¹⁴N", "count": 1, "place_Å": "2.18 0.66 -0.30", "from_the_nearest_atom_with_the_most_spin_Å": 2.75, "neighbours": "2 B at 1.42 to 1.44 Å and 1 Be at 1.57 Å", "spin_on_each_atom": {"HSE06": 0.344, "DD-PBE0": 0.347, "r²SCAN": 0.302, "PBEsol": 0.25}, "spin_in_its_sphere_in_HSE06": {"s": 0.008, "p": 0.234}, "isotropic_a_MHz": {"HSE06": 3.56, "DD-PBE0": 3.58, "r²SCAN": 5.54, "PBEsol": 1.46}, "core's_part_of_a_in_HSE06_MHz": -5.7, "axial_b_MHz": {"HSE06": 5.67, "DD-PBE0": 5.74, "r²SCAN": 4.98, "PBEsol": 3.95}, "principal_values_in_HSE06_MHz": [14.9, -2.15, -2.08], "axis_of_b_in_HSE06": "0.02 0.14 0.99", "quadrupole_coupling_eQVzz/h_MHz": {"HSE06": 3.6, "DD-PBE0": 3.63, "r²SCAN": 3.33, "PBEsol": 3.02}, "η_in_HSE06": 0.75}, {"nucleus": "¹¹B", "count": 1, "place_Å": "2.17 -0.76 -0.21", "from_the_nearest_atom_with_the_most_spin_Å": 3.12, "neighbours": "3 N at 1.42 to 1.45 Å", "spin_on_each_atom": {"HSE06": -0.027, "DD-PBE0": -0.029, "r²SCAN": -0.018, "PBEsol": 0.001}, "spin_in_its_sphere_in_HSE06": {"s": -0.006, "p": -0.029}, "isotropic_a_MHz": {"HSE06": -8.73, "DD-PBE0": -8.96, "r²SCAN": -8.79, "PBEsol": -5.15}, "core's_part_of_a_in_HSE06_MHz": 1.62, "axial_b_MHz": {"HSE06": -1.51, "DD-PBE0": -1.56, "r²SCAN": -1.22, "PBEsol": -0.9}, "principal_values_in_HSE06_MHz": [-11.7, -8.26, -6.19], "axis_of_b_in_HSE06": "0.17 0.08 0.98", "quadrupole_coupling_eQVzz/h_MHz": {"HSE06": 3.68, "DD-PBE0": 3.68, "r²SCAN": 3.78, "PBEsol": 3.52}, "η_in_HSE06": 0.12}, {"nucleus": "¹¹B", "count": 1, "place_Å": "-1.74 1.50 -0.19", "from_the_nearest_atom_with_the_most_spin_Å": 1.43, "neighbours": "3 N at 1.43 to 1.45 Å", "spin_on_each_atom": {"HSE06": 0.002, "DD-PBE0": 0.002, "r²SCAN": -0.003, "PBEsol": 0.01}, "spin_in_its_sphere_in_HSE06": {"s": -0.005, "p": -0.014}, "isotropic_a_MHz": {"HSE06": -8.81, "DD-PBE0": -8.87, "r²SCAN": -9.99, "PBEsol": -6.33}, "core's_part_of_a_in_HSE06_MHz": 0.81, "axial_b_MHz": {"HSE06": 1.38, "DD-PBE0": 1.39, "r²SCAN": 1.32, "PBEsol": 1.2}, "principal_values_in_HSE06_MHz": [-10.7, -9.68, -6.04], "axis_of_b_in_HSE06": "0.82 -0.52 0.22", "quadrupole_coupling_eQVzz/h_MHz": {"HSE06": 3.86, "DD-PBE0": 3.88, "r²SCAN": 3.89, "PBEsol": 3.56}, "η_in_HSE06": 0.11}], "agreement_between_methods": {"about": "Each is against HSE06. The overlap is 1 − Σ|s − s′|/Σ(|s| + |s′|) over all atoms, and is 1 where their spins are the same. The counts and the mean are over the shells above that have a principal value of 5 MHz or more in HSE06, and the mean is of the changes' sizes, in the principal value whose axis lies nearest to that of HSE06's largest. DD-PBE0 has nearly HSE06's share of exact exchange in this host, so their agreement is little test.", "DD-PBE0": {"overlap_of_the_atoms'_spins": 0.99, "shells_with_the_same_sign_of_a": "6 of 6", "same_strongest_shell": true, "mean_change_in_the_largest_principal_value_percent": 1}, "r²SCAN": {"overlap_of_the_atoms'_spins": 0.91, "shells_with_the_same_sign_of_a": "6 of 6", "same_strongest_shell": true, "mean_change_in_the_largest_principal_value_percent": 8}, "PBEsol": {"overlap_of_the_atoms'_spins": 0.81, "shells_with_the_same_sign_of_a": "6 of 6", "same_strongest_shell": true, "mean_change_in_the_largest_principal_value_percent": 33}}, "host_crystal": {"space_group": "P6_3/mmc", "primitive_cell_Å": ["2.5040 0.0000 0.0000", "-1.2520 2.1685 0.0000", "0.0000 0.0000 6.6610"], "supercell_matrix": [[-2, 3, -1], [-2, 3, 1], [5, 3, -1]], "nearest_image_Å": 12.8}, "run_times": ["a rough start in PBEsol or PBEsol+U, an HSE06 relaxation, and the couplings in HSE06 and then in the three other methods, in VASP (168 atoms): 6,430 s on 16 vCPUs (Intel Xeon)."]}